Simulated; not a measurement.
{"formula": "AgVP2O7", "space_group": "P2_1/c", "property": "surface energy and band edges", "of": {"face": "(0 0 1)", "termination": "2 O, with P2O at 1.48 Å, 2 O at 1.93 Å and O at 2.31 Å beneath it as cut"}, "method": {"name": "r²SCAN+U (U = 1 eV on V) on a slab, with HSE06 for the band edges that are marked so", "program": "dft", "known_error": "Magnets with a gap are untested, and on ten faces of other crystals ionisation energies were on average 0.8 eV too low in r²SCAN and 0.4 eV off in HSE06, and up to 1.7 and 1.1 too low. No slab in those tests had a U."}, "notes": ["The slab was started in the crystal's magnetic order, and no other was tried at the face.", "The band edges are the crystal's own, and leave out the face's states in the gap.", "The moments are sizes, for each element's outermost atoms, however deep those lie. Each is within a sphere whose radius is about 0.4 of its atom's shortest bond, so a change in that bond at the face changes the value by that alone.", "The cut isn't flat, but goes round some atoms.", "The cut breaks 6.8 V–O (1.96 to 2.01 Å) bonds per nm², besides 10.1 Ag–O (2.75 to 2.83 Å) contacts, for the two new faces together.", "The slab is bare and stoichiometric. A learned potential (PET-OMat) chose its cut and starting positions, from which r²SCAN+U relaxed it, with its middle held. A reconstruction may have been missed.", "The remaining notes are on the crystal's structure and ground state.", "In our tests on oxides, the gap in r²SCAN with a U missed measured ones by 0.5 eV on average, and was about as often too wide as too narrow.", "r²SCAN+U can choose the wrong magnetic order, or give one to a crystal that really has none."], "caution": "Some of these results are doubtful; see the notes after them.", "structure": {"cell": {"a": 7.354, "b": 8.051, "c": 9.603, "beta": 111.98}, "sites": [["Ag", "4e", 0.203, 0.0281, 0.1855], ["V", "4e", 0.2386, 0.0071, 0.7491], ["P", "4e", 0.1747, 0.7077, 0.953], ["P", "4e", 0.4245, 0.2455, 0.0431], ["O", "4e", 0.0346, 0.586, 0.8441], ["O", "4e", 0.1396, 0.6121, 0.4003], ["O", "4e", 0.1873, 0.693, 0.1141], ["O", "4e", 0.318, 0.2047, 0.8778], ["O", "4e", 0.3087, 0.1366, 0.5974], ["O", "4e", 0.3807, 0.6543, 0.9443], ["O", "4e", 0.4913, 0.0898, 0.1416]], "relaxed_in": "r²SCAN+U (U = 1 eV on V)", "starting_structure": "a calculated one from the Materials Project", "slab": {"atoms": 132, "thickness_A": 26.7, "surface_cell": {"a": 7.35, "b": 8.05, "gamma": 90.0}}}, "values": {"surface_energy_J_per_m2": 1.15, "ionisation_energy_eV": 8.87, "electron_affinity_eV": 7.24, "ionisation_energy_hse06_eV": 9.89, "electron_affinity_hse06_eV": 6.67, "gap_at_face_eV": 1.17, "filled_surface_states_above_valence_top_eV": 0.46, "tensile_surface_stress_averaged_over_directions_N_per_m": 0.2, "outer_atoms_move_out_from_slab_middle_A": {"O": -0.05}, "moment_within_spheres_of_topmost_atoms_μB": {"V": 1.49}, "their_moment_within_spheres_in_the_crystal_μB": {"V": 1.55}}, "ground_state": {"method": "r²SCAN+U", "program": "dft", "energy_above_hull_meV_per_atom": 0, "magnetic_order": "ferromagnetic"}, "notes_on_the_results": {"notes": ["In HSE06 the crystal and the slab may have their open shells in different states, so its band edges are less sure.", "In the slab's middle, the orbitals that have a U started from the crystal's own filling. Near its faces they went on from a thinner slab's, which had started from that too. The free atoms were slightly shaken. Some or all of the outer V ions ended in another filling than the crystal's. The outer ions' other fillings weren't searched, and one may lie lower."]}, "run_times": {"this_property": ["The learned potential PET-OMat, first guess at the structure, which DFT may not use (44 atoms): 9 s on 4 vCPUs (Intel Xeon).", "The learned potential PET-OMat, screening and relaxations of candidate slabs, 4 runs: from 2.8 min (at most 96 atoms, 1 face) to 14 min (at most 200 atoms, 6 faces) on 16 vCPUs (AMD EPYC), summing to 32 min.", "r²SCAN+U relaxation in a fixed cell, 9 runs (spin-polarised): from 71 s (44 atoms, 36 k-points, 6 steps) to 12 min (132 atoms, 6 k-points, cell with vacuum, 10 steps) on 16 vCPUs, summing to 47 min.", "r²SCAN+U single point, 12 runs (spin-polarised): from 12 s (44 atoms, 36 k-points) to 5.6 min (132 atoms, 9 k-points, cell with vacuum) on 16 vCPUs, summing to 21 min.", "r²SCAN+U single point with band energies, 4 runs (spin-polarised): from 25 s (44 atoms, 20 k-points, bands at 1 k-point) to 7.1 min (132 atoms, 9 k-points, bands at 20 k-points, cell with vacuum) on 16 vCPUs, summing to 16 min.", "HSE06 single point with band energies (44 atoms, 20 k-points, bands at 2 k-points, spin-polarised): 3.9 min on 32 vCPUs (Intel Xeon).", "HSE06 single point, 3 runs (88 atoms, 4 k-points, spin-polarised, cell with vacuum): 2.7 to 4.6 h each on 32 vCPUs (Intel Xeon), summing to 11 h.", "Together these used 369 vCPU-hours.", "These runs were for 3 cuts of its faces together."]}}